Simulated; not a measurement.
{"formula": "Mg3RhAu2In3", "space_group": "P-62m", "property": "orbital make-up of the electronic states", "method": {"name": "r²SCAN, with Löwdin's projections of the states", "program": "our DFT code", "known_error": "In our tests on 61 crystals, our DFT code and VASP agreed within 0.05 eV on a centre and 1 point on a share nine times in ten, but another choice of orbitals often changes a share by 10 to 60% of itself, and typically moves a centre by 0.1 eV, or by 0.3 for an early metal's d and 0.7 for a metal's p."}, "notes": ["Our DFT code projects the states on free atoms' orbitals, made orthogonal by Löwdin's method, and our own script averages over energy, so counts and shares are approximate.", "A shell's centre is the mean energy of the middle 80% of its filled states, over all its element's atoms, and its marks are the means around their 10% and 90% points. Its count includes its share of the bonds, so a formally empty shell has one too.", "Energies are from the Fermi level, and states are counted down to −12 eV, or −17 for In 5s and In 5p. A shell may have gaps between its marks, so its centre is a mean and needn't be a level. Weight in a distant band can pull a mark far out, and the centre too.", "Densities of states are of both spins, and are converged to about 5%, except beside narrow peaks and in dips. Those at the Fermi level are averaged over about 0.1 eV, so beside a steep edge they take in its tail.", "The rest of the states lies in shells that aren't named, such as most elements' outer s, or in no orbital, as between the atoms. Most metals' empty p shells aren't projected on, so their neighbours' counts and shares take in part of that weight.", "These states are calculated without spin–orbit coupling, which would split Au 5d and In 5p."], "values": {"filled_shells": {"Rh 4d": {"electrons_per_atom": 8.6, "centre_eV": -2.39, "lower_mark_eV": -3.9, "upper_mark_eV": -1.1}, "Au 5d": {"electrons_per_atom": 9.7, "centre_eV": -5.1, "lower_mark_eV": -5.8, "upper_mark_eV": -4.0}, "In 5s": {"electrons_per_atom": 1.4, "centre_eV": -5.96, "lower_mark_eV": -8.5, "upper_mark_eV": -1.7}, "In 5p": {"electrons_per_atom": 2.7, "centre_eV": -3.26, "lower_mark_eV": -6.8, "upper_mark_eV": -0.6}}, "states_at_the_fermi_level_per_eV_per_atom": 0.29, "mean_states_per_eV_per_atom_in_ranges_from_the_fermi_level": {"−1.5 to 0 eV": 0.38, "−0.3 to 0 eV": 0.33, "0 to 0.3 eV": 0.37, "0 to 1.5 eV": 0.31}, "shares_at_the_fermi_level_percent": {"In 5p": 41, "Rh 4d": 18, "In 5s": 7, "Au 5d": 3, "the rest": 30}, "states_at_the_fermi_level_per_eV_per_atom_of_its_element": {"Rh 4d": 0.47, "Au 5d": 0.04, "In 5s": 0.064, "In 5p": 0.36}}, "structure": {"cell": {"a": 7.69, "c": 3.395}, "sites": [["Mg", "3f", 0.3836, 0, 0], ["Rh", "1a", 0, 0, 0], ["Au", "2d", "1/3", "2/3", 0.5], ["In", "3g", 0.7264, 0, 0.5]], "relaxed_in": "r²SCAN", "starting_structure": "a calculated one from the Alexandria database"}, "ground_state": {"method": "r²SCAN", "program": "our DFT code", "energy_above_hull_meV_per_atom": 10, "magnetic_order": "none"}, "notes_on_the_results": {"notes": ["Within 1.5 eV of the Fermi level the density of states, per eV and atom and averaged over about 0.1 eV, is highest (0.47) at the lower end of that range. Within 1.5 eV of the Fermi level it is lowest (0.26) at +1.10 eV."]}, "run_times": {"this_property": ["Our DFT code, r²SCAN single point with density of states (9 atoms, 396 k-points, 1,900-point k-mesh for the density of states): 27 s on 16 vCPUs (AMD EPYC)."]}}